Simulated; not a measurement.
{"formula": "BaFe2Al9", "space_group": "P6/mmm", "property": "orbital make-up of the electronic states", "method": {"name": "r²SCAN, with Löwdin's projections of the states", "program": "our DFT code", "known_error": "In our tests on 61 crystals, our DFT code and VASP agreed within 0.05 eV on a centre and 1 point on a share nine times in ten, but another choice of orbitals often changes a share by 10 to 60% of itself, and typically moves a centre by 0.1 eV, or by 0.3 for an early metal's d and 0.7 for a metal's p."}, "notes": ["Our DFT code projects the states on free atoms' orbitals, made orthogonal by Löwdin's method, and our own script averages over energy, so counts and shares are approximate.", "A shell's centre is the mean energy of the middle 80% of its filled states, over all its element's atoms, and its marks are the means around their 10% and 90% points. Its count includes its share of the bonds, so a formally empty shell has one too.", "Energies are from the Fermi level, and states are counted down to −12 eV, or −17 for Ba 5p and Al 3p. A shell may have gaps between its marks, so its centre is a mean and needn't be a level. Weight in a distant band can pull a mark far out, and the centre too.", "Densities of states are of both spins, and are converged to about 5%, except beside narrow peaks and in dips. Those at the Fermi level are averaged over about 0.1 eV, so beside a steep edge they take in its tail.", "The rest of the states lies in shells that aren't named, such as most elements' outer s, or in no orbital, as between the atoms. Most metals' empty p shells aren't projected on, so their neighbours' counts and shares take in part of that weight.", "The empty d shell of Ba is projected on for the shares, and not for the counts.", "The d shell of Ba is wide enough to take in part of the neighbours' states, so its weight at the Fermi level can be too high.", "These states are calculated without spin–orbit coupling, which would split Ba 5p.", "The remaining notes are on the crystal's structure and ground state.", "r²SCAN can give a metal moments that are too large, or that the real one lacks, and can choose the wrong order."], "structure": {"cell": {"a": 7.979, "c": 3.936}, "sites": [["Ba", "1a", 0, 0, 0], ["Fe", "2c", "1/3", "2/3", 0], ["Al", "3f", 0.5, 0, 0], ["Al", "6m", 0.2169, 0.4338, 0.5]], "relaxed_in": "r²SCAN", "starting_structure": "a calculated one from the Materials Project"}, "values": {"filled_shells": {"Ba 5p": {"electrons_per_atom": 5.9, "centre_eV": -13.7, "lower_mark_eV": -13.9, "upper_mark_eV": -12.8}, "Fe 3d": {"electrons_per_atom": 7.2, "centre_eV": -1.74, "lower_mark_eV": -3.4, "upper_mark_eV": -0.5}, "Al 3p": {"electrons_per_atom": 2.2, "centre_eV": -3.3, "lower_mark_eV": -7.7, "upper_mark_eV": -0.6}}, "states_at_the_fermi_level_per_eV_per_atom": 0.46, "mean_states_per_eV_per_atom_in_ranges_from_the_fermi_level": {"−1.5 to 0 eV": 0.72, "−0.3 to 0 eV": 0.48, "0 to 0.3 eV": 0.34, "0 to 1.5 eV": 0.28}, "shares_at_the_fermi_level_percent": {"Al 3p": 49, "Fe 3d": 38, "Ba 5d": 4, "the rest": 9}, "states_at_the_fermi_level_per_eV_per_atom_of_its_element": {"Ba 5d": 0.2, "Fe 3d": 1.06, "Al 3p": 0.3}}, "ground_state": {"method": "r²SCAN", "program": "our DFT code", "energy_above_hull_meV_per_atom": 0, "magnetic_order": "antiferromagnetic"}, "notes_on_the_results": {"notes": ["Within 1.5 eV of the Fermi level the density of states, per eV and atom and averaged over about 0.1 eV, is highest (1.03) at −1.25 eV. It stays above half of that from −1.78 to −0.28 eV. Within 1.5 eV of the Fermi level it is lowest (0.10) at +0.90 eV."]}, "run_times": {"this_property": ["Our DFT code, r²SCAN single point with density of states, 2 runs (24 atoms, 5×5×5 k-mesh, 900-point k-mesh for the density of states, spin-polarised): 47 to 48 s each on 16 vCPUs (AMD EPYC).", "Of these, the runs added for the analysis of the shells used 13 vCPU-minutes.", "Of these, the runs added for the analysis of the Fermi level used 13 vCPU-minutes."]}}